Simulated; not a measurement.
{"formula": "KNaFe2I8", "space_group": "C2/m", "property": "Bader charges", "method": {"name": "r²SCAN+U+rVV10 (U = 2.5 eV on Fe), with Bader's analysis of the density", "program": "our DFT code", "known_error": "In our tests on over 100 crystals, our DFT code's and VASP's mean charges of an element differed by 0.01 e in the median, and by about 0.3 e at most, in perchlorates, where our DFT code's match a calculation with all the electrons."}, "notes": ["Sites are numbered by element in the order of the structure's list, and are given only where an element's atoms differ by 0.05 e or more.", "A Bader charge is not an oxidation state: in a salt it's usually smaller, and in an alloy it also counts how the atoms share the space.", "Our own script averages the atoms' charges, and gives any maximum of the density on a bond between two like atoms of a non-metal or metalloid to those atoms.", "The values leave out spin–orbit coupling.", "The remaining notes are on the crystal's structure and ground state.", "In our tests on five chlorides and bromides, the gap in r²SCAN with a U was up to 1.5 eV too narrow.", "With spin–orbit coupling a gap in r²SCAN+U+rVV10 is usually too narrow, so it needn't be nearer the real one than the gap without.", "r²SCAN+U+rVV10 can choose the wrong magnetic order, or give one to a crystal that really has none."], "structure": {"cell": {"a": 11.909, "b": 8.45, "c": 10.127, "beta": 95.63}, "sites": [["K", "2a", 0, 0, 0], ["Na", "2c", 0, 0, 0.5], ["Fe", "4i", 0.3893, 0, 0.7285], ["I", "4i", 0.2631, 0, 0.5116], ["I", "4i", 0.2944, 0, 0.9428], ["I", "8j", 0.0208, 0.2563, 0.7306]], "relaxed_in": "r²SCAN+U+rVV10 (U = 2.5 eV on Fe)", "starting_structure": "a calculated one from the Alexandria database"}, "values": {"mean_charges_e": {"K": 0.85, "Na": 0.86, "Fe": 1.16, "I": -0.51}, "charges_of_unlike_sites_e": {"I1": -0.47, "I2": -0.48, "I3": -0.54}, "mean_basin_volumes_Å3": {"K": 24.1, "Na": 10.1, "Fe": 14.2, "I": 53.0}}, "ground_state": {"method": "r²SCAN+U+rVV10", "program": "our DFT code", "energy_above_hull_meV_per_atom": 85, "magnetic_order": "antiferromagnetic"}, "notes_on_the_results": {"notes": ["The basins leave out 4% of the cell, where the density is under 0.001 electrons per bohr³.", "The remaining notes are on the crystal's structure and ground state.", "The crystal's relaxation began in space group P-3m1 with 12 atoms in the primitive cell, and didn't keep that symmetry."]}, "run_times": {"this_property": ["Our DFT code, r²SCAN+U+rVV10 single point with Bader charges (24 atoms, 72 k-points, spin-polarised): 7.5 min on 16 vCPUs (Intel Xeon)."]}}